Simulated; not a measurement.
{"series": "Core levels after adsorption of the compounds M(OEt)4 on α-cristobalite SiO₂(101) with 4.9 single silanols per nm²", "what_changes": "the central atom M", "about": "These values are gathered from the members' own records, and the series may have further members that aren't given here. A pair of members is compared in the methods that have both. The methods disagree on it if two put it in opposite orders, each by more than any stated margin, and it's otherwise too close to tell if one is within that margin. Signs are counted likewise. A percentage is null where the mean size is within the margin. Agreement between methods doesn't show that they're right.", "quantities": [{"quantity": "shift of the named atom's line from the free molecule's, in eV", "methods_and_checks": ["Plane-wave PAW DFT in VASP 6.6.1, as the difference of total energies with and without a core hole, corrected on a surface for the hole's periodic images. Each functional takes the same structure, which r²SCAN+rVV10 in our DFT code relaxed, mostly from a learned potential's proposal. Each element's binding energies are tied to one measured line, so the functionals' agreement on their size shows little, and it's their changes between members that test them. The runs have a frozen core, and on our test molecules r²SCAN's 2p shifts of Al, Si, P and S were on average 6 to 7% larger than all-electron PySCF's, by up to 0.6 eV, and some metals' were off by as large a share or more. A small shift whose initial- and final-state parts nearly cancel can be off by a larger one. A member with unlike atoms of an element gives the sort that its note names. Unless the quantity names an element, that atom can be of another element from one member to the next, as the one that binds comes first. Outside metals each face has its own zero, its vacuum level, so a change of binding energy between faces includes that of their potentials, and spectra wouldn't show it as it stands. Members can differ in their site and coverage, and their own records have the known errors."], "members": [{"member": "Si(OEt)4", "note": "2p3/2 of Si in Si(OEt)4 (which has no bond to the surface), bonded to 4 O; counted from free Si(OEt)4's Si bonded to 4 O; its sort is unchecked against measurements", "r²SCAN": 0.88, "HSE06": 0.88, "PBEsol": 0.84}, {"member": "Ti(OEt)4", "note": "2p3/2 of Ti in Ti(OEt)4, bonded to 4 O, and to O of the surface; counted from free Ti(OEt)4's Ti bonded to 4 O; its sort is unchecked against measurements", "r²SCAN": 0.15, "HSE06": 0.15, "PBEsol": 0.12}, {"member": "Zr(OEt)4", "note": "3d5/2 of Zr in Zr(OEt)4, bonded to 4 O, and to 2 O of the surface; counted from free Zr(OEt)4's Zr bonded to 4 O; its sort is unchecked against measurements", "r²SCAN": 0.37, "HSE06": 0.38, "PBEsol": 0.34}, {"member": "Hf(OEt)4", "note": "4f7/2 of Hf in Hf(OEt)4, bonded to 4 O, and to 2 O of the surface; counted from free Hf(OEt)4's Hf bonded to 4 O; its sort is unchecked against measurements", "r²SCAN": 0.37, "HSE06": 0.38, "PBEsol": 0.33}], "agreement": {"margin": 0.1, "all methods": {"on_each_member's_sign": {"agree": 4, "disagree": 0}, "on_each_pair's_order": {"agree": 5, "disagree": 0, "too_close_to_tell": 1}}, "HSE06 against r²SCAN": {"on_each_member's_sign": {"agree": 4, "disagree": 0}, "on_each_pair's_order": {"agree": 5, "disagree": 0, "too_close_to_tell": 1}, "mean_difference": 0.005, "mean_absolute_difference_as_percent_of_the_mean_size": 1.1, "mean_absolute_difference_in_changes_between_members_as_percent_of_their_mean_size": 1.8}, "PBEsol against r²SCAN": {"on_each_member's_sign": {"agree": 4, "disagree": 0}, "on_each_pair's_order": {"agree": 5, "disagree": 0, "too_close_to_tell": 1}, "mean_difference": -0.035, "mean_absolute_difference_as_percent_of_the_mean_size": 7.9, "mean_absolute_difference_in_changes_between_members_as_percent_of_their_mean_size": 1.8}}}, {"quantity": "O 1s binding energy from the clean face's vacuum level, in eV", "methods_and_checks": ["Plane-wave PAW DFT in VASP 6.6.1, as the difference of total energies with and without a core hole, corrected on a surface for the hole's periodic images. Each functional takes the same structure, which r²SCAN+rVV10 in our DFT code relaxed, mostly from a learned potential's proposal. Each element's binding energies are tied to one measured line, so the functionals' agreement on their size shows little, and it's their changes between members that test them. The runs have a frozen core, and on our test molecules r²SCAN's 2p shifts of Al, Si, P and S were on average 6 to 7% larger than all-electron PySCF's, by up to 0.6 eV, and some metals' were off by as large a share or more. A small shift whose initial- and final-state parts nearly cancel can be off by a larger one. A member with unlike atoms of an element gives the sort that its note names. Unless the quantity names an element, that atom can be of another element from one member to the next, as the one that binds comes first. Outside metals each face has its own zero, its vacuum level, so a change of binding energy between faces includes that of their potentials, and spectra wouldn't show it as it stands. Members can differ in their site and coverage, and their own records have the known errors."], "members": [{"member": "Si(OEt)4", "note": "1s of O in Si(OEt)4 (which has no bond to the surface), bonded to C and Si; its sort is unchecked against measurements", "r²SCAN": 538.3, "HSE06": 538.28, "PBEsol": 538.38}, {"member": "Ti(OEt)4", "note": "1s of O in Ti(OEt)4, bonded to C and Ti; its sort is unchecked against measurements", "r²SCAN": 536.62, "HSE06": 536.62, "PBEsol": 536.71}, {"member": "Zr(OEt)4", "note": "1s of O in Zr(OEt)4, bonded to C and Zr; its sort is unchecked against measurements", "r²SCAN": 536.41, "HSE06": 536.38, "PBEsol": 536.52}, {"member": "Hf(OEt)4", "note": "1s of O in Hf(OEt)4, bonded to C and Hf; its sort is unchecked against measurements", "r²SCAN": 536.44, "HSE06": 536.41, "PBEsol": 536.55}], "agreement": {"margin": 0.1, "all methods": {"on_each_member's_sign": {"agree": 4, "disagree": 0}, "on_each_pair's_order": {"agree": 5, "disagree": 0, "too_close_to_tell": 1}}, "HSE06 against r²SCAN": {"on_each_member's_sign": {"agree": 4, "disagree": 0}, "on_each_pair's_order": {"agree": 5, "disagree": 0, "too_close_to_tell": 1}, "mean_difference": -0.02, "mean_absolute_difference_as_percent_of_the_mean_size": 0.0, "mean_absolute_difference_in_changes_between_members_as_percent_of_their_mean_size": 1.7}, "PBEsol against r²SCAN": {"on_each_member's_sign": {"agree": 4, "disagree": 0}, "on_each_pair's_order": {"agree": 5, "disagree": 0, "too_close_to_tell": 1}, "mean_difference": 0.0975, "mean_absolute_difference_as_percent_of_the_mean_size": 0.0, "mean_absolute_difference_in_changes_between_members_as_percent_of_their_mean_size": 1.9}}}, {"quantity": "C 1s binding energy from the clean face's vacuum level, in eV", "methods_and_checks": ["Plane-wave PAW DFT in VASP 6.6.1, as the difference of total energies with and without a core hole, corrected on a surface for the hole's periodic images. Each functional takes the same structure, which r²SCAN+rVV10 in our DFT code relaxed, mostly from a learned potential's proposal. Each element's binding energies are tied to one measured line, so the functionals' agreement on their size shows little, and it's their changes between members that test them. The runs have a frozen core, and on our test molecules r²SCAN's 2p shifts of Al, Si, P and S were on average 6 to 7% larger than all-electron PySCF's, by up to 0.6 eV, and some metals' were off by as large a share or more. A small shift whose initial- and final-state parts nearly cancel can be off by a larger one. A member with unlike atoms of an element gives the sort that its note names. Unless the quantity names an element, that atom can be of another element from one member to the next, as the one that binds comes first. Outside metals each face has its own zero, its vacuum level, so a change of binding energy between faces includes that of their potentials, and spectra wouldn't show it as it stands. Members can differ in their site and coverage, and their own records have the known errors."], "members": [{"member": "Si(OEt)4", "note": "1s of C in Si(OEt)4 (which has no bond to the surface), bonded to 2 H, O and C; its sort is unchecked against measurements", "r²SCAN": 292.44, "HSE06": 292.49, "PBEsol": 292.4}, {"member": "Ti(OEt)4", "note": "1s of C in Ti(OEt)4, bonded to 2 H, O and C; its sort is unchecked against measurements", "r²SCAN": 291.44, "HSE06": 291.49, "PBEsol": 291.39}, {"member": "Zr(OEt)4", "note": "1s of C in Zr(OEt)4, bonded to 2 H, O and C; its sort is unchecked against measurements", "r²SCAN": 291.59, "HSE06": 291.61, "PBEsol": 291.57}, {"member": "Hf(OEt)4", "note": "1s of C in Hf(OEt)4, bonded to 2 H, O and C; its sort is unchecked against measurements", "r²SCAN": 291.56, "HSE06": 291.59, "PBEsol": 291.55}], "agreement": {"margin": 0.1, "all methods": {"on_each_member's_sign": {"agree": 4, "disagree": 0}, "on_each_pair's_order": {"agree": 4, "disagree": 0, "too_close_to_tell": 2}}, "HSE06 against r²SCAN": {"on_each_member's_sign": {"agree": 4, "disagree": 0}, "on_each_pair's_order": {"agree": 4, "disagree": 0, "too_close_to_tell": 2}, "mean_difference": 0.0375, "mean_absolute_difference_as_percent_of_the_mean_size": 0.0, "mean_absolute_difference_in_changes_between_members_as_percent_of_their_mean_size": 3.6}, "PBEsol against r²SCAN": {"on_each_member's_sign": {"agree": 4, "disagree": 0}, "on_each_pair's_order": {"agree": 5, "disagree": 0, "too_close_to_tell": 1}, "mean_difference": -0.03, "mean_absolute_difference_as_percent_of_the_mean_size": 0.0, "mean_absolute_difference_in_changes_between_members_as_percent_of_their_mean_size": 4.6}}}, {"quantity": "shift from the substrate's own line, of a surface atom that the species has changed, in eV", "methods_and_checks": ["Plane-wave PAW DFT in VASP 6.6.1, as the difference of total energies with and without a core hole, corrected on a surface for the hole's periodic images. Each functional takes the same structure, which r²SCAN+rVV10 in our DFT code relaxed, mostly from a learned potential's proposal. Each element's binding energies are tied to one measured line, so the functionals' agreement on their size shows little, and it's their changes between members that test them. The runs have a frozen core, and on our test molecules r²SCAN's 2p shifts of Al, Si, P and S were on average 6 to 7% larger than all-electron PySCF's, by up to 0.6 eV, and some metals' were off by as large a share or more. A small shift whose initial- and final-state parts nearly cancel can be off by a larger one. A member with unlike atoms of an element gives the sort that its note names. Unless the quantity names an element, that atom can be of another element from one member to the next, as the one that binds comes first. Outside metals each face has its own zero, its vacuum level, so a change of binding energy between faces includes that of their potentials, and spectra wouldn't show it as it stands. Members can differ in their site and coverage, and their own records have the known errors."], "members": [{"member": "Ti(OEt)4", "note": "1s of surface O bonded to H and Si, and to Ti of the species; its sort is unchecked against measurements", "r²SCAN": 0.57, "HSE06": 0.61, "PBEsol": 0.51}, {"member": "Zr(OEt)4", "note": "1s of surface O bonded to H and Si, and to Zr of the species; the mean of 1 at 0.02 and 1 at 1.21 in r²SCAN; its sort is unchecked against measurements", "r²SCAN": 0.62, "HSE06": 0.65, "PBEsol": 0.56}, {"member": "Hf(OEt)4", "note": "1s of surface O bonded to H and Si, and to Hf of the species; the mean of 1 at 0.09 and 1 at 1.29 in r²SCAN; its sort is unchecked against measurements", "r²SCAN": 0.69, "HSE06": 0.71, "PBEsol": 0.63}], "agreement": {"margin": 0.1, "all methods": {"on_each_member's_sign": {"agree": 3, "disagree": 0}, "on_each_pair's_order": {"agree": 0, "disagree": 0, "too_close_to_tell": 3}}, "HSE06 against r²SCAN": {"on_each_member's_sign": {"agree": 3, "disagree": 0}, "on_each_pair's_order": {"agree": 0, "disagree": 0, "too_close_to_tell": 3}, "mean_difference": 0.03, "mean_absolute_difference_as_percent_of_the_mean_size": 4.8, "mean_absolute_difference_in_changes_between_members_as_percent_of_their_mean_size": null}, "PBEsol against r²SCAN": {"on_each_member's_sign": {"agree": 3, "disagree": 0}, "on_each_pair's_order": {"agree": 1, "disagree": 0, "too_close_to_tell": 2}, "mean_difference": -0.06, "mean_absolute_difference_as_percent_of_the_mean_size": 9.6, "mean_absolute_difference_in_changes_between_members_as_percent_of_their_mean_size": null}}}]}